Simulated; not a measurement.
{"formula": "C16H15N3O6", "space_group": "P1", "property": "refractive index and optical absorption", "method": {"name": "r²SCAN+rVV10 by independent particles, moved to HSE06's gap, without excitons, local fields, phonons or spin–orbit coupling", "program": "dft", "known_error": "In our tests on three crystals of molecules or rare-gas atoms the refractive index was 6 to 9% too high, partly because their relaxed cells are denser than the measured ones."}, "notes": ["Local fields, which are strong in a molecule or a molecular ion, would lower the index most along its bonds, and can halve the birefringence, though they hardly changed a carbonate's.", "The onsets rest on HSE06's gap, which is too narrow in such crystals, and leave out excitons, which lower a real edge and so take back much of that error, or reverse it. In our two tests, that gap lay 0.3 and 0.4 eV above the measured edge of absorption.", "Coordinates of k are in the reciprocal axes of the conventional cell."], "caution": "The crystal's structure or ground state is in some doubt; see the notes after the results.", "structure": {"cell": {"a": 4.638, "b": 7.862, "c": 9.889, "alpha": 81.68, "beta": 82.4, "gamma": 75.78}, "sites": [["C", "1a", 0, 0, 0], ["C", "1a", -0.0025, 0.7319, 0.1658], ["C", "1a", 0.0846, 0.8967, 0.1216], ["C", "1a", 0.4848, 0.851, 0.7382], ["C", "1a", 0.501, 0.1203, 0.5812], ["C", "1a", 0.5193, 0.5665, 0.8857], ["C", "1a", 0.5882, 0.7309, 0.8597], ["C", "1a", 0.6154, 0.4529, 0.0009], ["C", "1a", 0.7336, 0.0621, 0.4626], ["C", "1a", 0.7575, 0.0616, 0.7896], ["C", "1a", 0.7513, 0.7839, 0.9501], ["C", "1a", 0.7712, 0.5038, 0.0922], ["C", "1a", 0.8331, 0.9484, 0.9164], ["C", "1a", 0.8372, 0.6719, 0.0715], ["C", "1a", 0.9575, 0.5027, 0.3735], ["C", "1a", 0.9778, 0.5291, 0.5209], ["H", "1a", 0.0686, 0.1232, 0.9715], ["H", "1a", 0.0998, 0.3749, 0.3498], ["H", "1a", 0.1975, 0.6978, 0.3349], ["H", "1a", 0.2666, 0.6382, 0.5878], ["H", "1a", 0.2814, 0.1094, 0.5622], ["H", "1a", 0.3956, 0.5267, 0.815], ["H", "1a", 0.4924, 0.2559, 0.5958], ["H", "1a", 0.5396, 0.141, 0.2923], ["H", "1a", 0.5669, 0.3232, 0.0202], ["H", "1a", 0.7362, 0.9266, 0.4472], ["H", "1a", 0.7272, 0.505, 0.3603], ["H", "1a", 0.8137, 0.649, 0.5464], ["H", "1a", 0.8442, 0.4087, 0.1782], ["H", "1a", 0.955, 0.0632, 0.4879], ["H", "1a", 0.923, 0.4169, 0.5896], ["O", "1a", 0.2729, 0.5446, 0.5322], ["O", "1a", 0.305, 0.1147, 0.1588], ["O", "1a", 0.3197, 0.817, 0.663], ["O", "1a", 0.3559, 0.8801, 0.3055], ["O", "1a", 0.6788, 0.1783, 0.3406], ["O", "1a", 0.8417, 0.1984, 0.7537], ["N", "1a", 0.0628, 0.6454, 0.287], ["N", "1a", 0.2541, 0.9666, 0.199], ["N", "1a", 0.5782, 0.0075, 0.7089]], "relaxed_in": "r²SCAN+rVV10", "starting_structure": "a measured one from the Crystallography Open Database"}, "values": {"refractive_index_at_long_wavelengths": 1.95, "electronic_permittivity": 3.78, "refractive_index_at_589_nm": 2.14, "refractive_index_at_589_nm_by_polarisation": {"at 47° from a": 1.55, "at 38° from b": 2.23, "at 43° from c": 2.52}, "birefringence_at_long_wavelengths": 0.666, "birefringence_at_589_nm": 0.971, "abbe_number": 3.4, "onset_of_direct_absorption_at_1_per_μm_eV": 2.77, "onset_above_band_gap_eV": 0.14, "onset_of_direct_absorption_at_10_per_μm_eV": 2.77, "direct_absorption_at_589_nm_per_μm": 0, "efficiency_of_an_ideal_solar_cell_0.5_μm_thick_by_direct_absorption_percent": 5.7}, "ground_state": {"method": "r²SCAN+rVV10", "program": "dft", "energy_above_hull_meV_per_atom": 278, "magnetic_order": "none"}, "notes_on_the_results": {"notes": ["Every transition is moved up by 0.68 eV, which makes the least direct gap 2.77 eV, as in HSE06. The band gap in HSE06 is 2.63 eV, and without phonons nothing is absorbed between the two.", "The transition across r²SCAN+rVV10's least direct gap, at a point near k = (0.39, 0.32, 0.39), is weak: its Kane energy 2|p|²/m is 0.43 eV, as a mean over polarisations. The first transition at that point whose mean Kane energy is 1 eV or more lies 2.04 eV higher. But absorption is strong just above that gap, so the transition across the least direct gap doesn't describe the edge.", "Some polarisation reaches 1 per μm at 2.77 eV, and at 3.18 eV all of them do, a spread of 0.41 eV. The first polarisation lies at 38° from b and the last at 34° from a, 69° apart. In between, the strongest absorption falls back to 0.00 per μm, at 3.01 eV.", "Up to 10 eV, the mean ε₂, smoothed by 0.1 eV, has 5 peaks, of which the lowest in energy and the most prominent are 4.7 at 2.8 eV, 5.4 at 3.2 eV, 3.0 at 4.7 eV and 3.1 at 6.2 eV.", "Sunlight (AM1.5G) offers 4.7 mA/cm² above the band gap of 2.63 eV, of which a film 500 nm thick on a mirror, with no reflection at its front, absorbs 2.7 by direct transitions. With only the radiative loss of a perfect absorber with that gap, a film's efficiency would be 5.7%.", "The remaining notes are on the crystal's structure and ground state.", "In our tests on crystals of molecules, so narrow a gap in r²SCAN+rVV10 was typically 25 to 40% narrower than HSE06's, which may itself be too narrow."]}, "run_times": {"this_property": ["HSE06 single point with band energies (40 atoms, 30 k-points, bands at 7 k-points): 23 s on 16 vCPUs (AMD EPYC).", "r²SCAN+rVV10 single point with independent-particle optics (40 atoms, 60 k-points, 30-point k-mesh for the optics, 155 bands, k·p interpolation between the k-points): 40 s on 16 vCPUs (AMD EPYC).", "r²SCAN+rVV10 single point with independent-particle optics (40 atoms, 60 k-points, 1 k-point for the optics, 51 empty bands): 39 s on 16 vCPUs (AMD EPYC).", "Together these used 27 vCPU-minutes."]}}